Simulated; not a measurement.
{"formula": "Be3AlH9", "space_group": "Cc", "property": "electric field gradients and quadrupole couplings", "method": {"name": "r²SCAN", "program": "dft", "known_error": "In our tests on 74 crystals, 83 quadrupole couplings of various elements lay typically 10% from the measured ones, and within 25% four times in five, though small ones can be far off."}, "notes": ["The gradients are for atoms at rest. Vzz is the tensor's principal value of largest size. A coupling is the size of eQVzz/h, for the isotope's tabulated quadrupole moment Q (Stone, IAEA, INDC(NDS)-0833, 2021). A site's number counts its element's sites in the structure's order.", "Our tests had no ²H.", "The remaining notes are on the crystal's structure and ground state.", "The gap in r²SCAN is typically 20 to 30% too narrow, by our tests."], "caution": "Some of these results are doubtful; see the notes after them.", "values": {"sites": {"Be1": {"Vzz_1e21_V_per_m2": -0.062, "asymmetry": 0.7, "isotope": "9Be", "quadrupole_coupling_size_MHz": 0.079, "highest_NQR_line_MHz": 0.043}, "Be2": {"Vzz_1e21_V_per_m2": -0.043, "asymmetry": 0.76, "isotope": "9Be", "quadrupole_coupling_size_MHz": 0.056, "highest_NQR_line_MHz": 0.03}, "Be3": {"Vzz_1e21_V_per_m2": -0.058, "asymmetry": 0.85, "isotope": "9Be", "quadrupole_coupling_size_MHz": 0.074, "highest_NQR_line_MHz": 0.042}, "Al": {"Vzz_1e21_V_per_m2": -0.26, "asymmetry": 0.63, "Vzz_axis": "at 40° to the line to its nearest atom, an H", "isotope": "27Al", "quadrupole_coupling_size_MHz": 0.932, "highest_NQR_line_MHz": 0.262}, "H1": {"Vzz_1e21_V_per_m2": 1.56, "asymmetry": 0.19, "isotope": "2H", "quadrupole_coupling_size_MHz": 0.107, "highest_NQR_line_MHz": 0.086}, "H2": {"Vzz_1e21_V_per_m2": 1.53, "asymmetry": 0.33, "isotope": "2H", "quadrupole_coupling_size_MHz": 0.106, "highest_NQR_line_MHz": 0.088}, "H3": {"Vzz_1e21_V_per_m2": 1.66, "asymmetry": 0.13, "isotope": "2H", "quadrupole_coupling_size_MHz": 0.115, "highest_NQR_line_MHz": 0.09}, "H4": {"Vzz_1e21_V_per_m2": 1.34, "asymmetry": 0.27, "isotope": "2H", "quadrupole_coupling_size_MHz": 0.093, "highest_NQR_line_MHz": 0.076}, "H5": {"Vzz_1e21_V_per_m2": 1.44, "asymmetry": 0.19, "isotope": "2H", "quadrupole_coupling_size_MHz": 0.1, "highest_NQR_line_MHz": 0.08}, "H6": {"Vzz_1e21_V_per_m2": 1.58, "asymmetry": 0.11, "isotope": "2H", "quadrupole_coupling_size_MHz": 0.109, "highest_NQR_line_MHz": 0.085}, "H7": {"Vzz_1e21_V_per_m2": 1.57, "asymmetry": 0.1, "isotope": "2H", "quadrupole_coupling_size_MHz": 0.109, "highest_NQR_line_MHz": 0.084}, "H8": {"Vzz_1e21_V_per_m2": 1.82, "asymmetry": 0.15, "isotope": "2H", "quadrupole_coupling_size_MHz": 0.126, "highest_NQR_line_MHz": 0.099}, "H9": {"Vzz_1e21_V_per_m2": 1.72, "asymmetry": 0.16, "isotope": "2H", "quadrupole_coupling_size_MHz": 0.119, "highest_NQR_line_MHz": 0.094}}}, "structure": {"cell": {"a": 11.577, "b": 5.717, "c": 8.317, "beta": 127}, "sites": [["Be", "4a", 0, 0.063, 0], ["Be", "4a", 0.0967, 0.3827, 0.9058], ["Be", "4a", 0.3837, 0.0873, 0.5691], ["Al", "4a", 0.237, 0.264, 0.732], ["H", "4a", 0.0848, 0.1104, 0.6462], ["H", "4a", 0.0927, 0.1495, 0.9571], ["H", "4a", 0.1219, 0.4643, 0.5572], ["H", "4a", 0.2173, 0.3921, 0.9006], ["H", "4a", 0.2624, 0.1583, 0.5627], ["H", "4a", 0.3355, 0.0339, 0.8881], ["H", "4a", 0.379, 0.4518, 0.8235], ["H", "4a", 0.4591, 0.0811, 0.2225], ["H", "4a", 0.468, 0.2891, 0.606]], "relaxed_in": "r²SCAN", "starting_structure": "a calculated one from the Alexandria database"}, "ground_state": {"method": "r²SCAN", "program": "dft", "energy_above_hull_meV_per_atom": 30, "magnetic_order": "none"}, "notes_on_the_results": {"notes": ["By Löwdin's projections, Al's p orbital along the axis of Vzz holds 0.51 electrons, and the two across it 0.49 each on average. These counts move charge from anions to cations, so they compare only between sites with like neighbours, and to about 0.03 electron. In our tests an imbalance of under 0.2 electron followed the gradient poorly.", "Where the asymmetry is near 1, Vzz's sign and axis say little."]}, "run_times": {"this_property": ["r²SCAN single point with electric field gradients (26 atoms, 192 k-points): 7 s on 16 vCPUs (Intel Xeon).", "r²SCAN single point (26 atoms, 192 k-points): 12 s on 16 vCPUs (Intel Xeon).", "Together these used 5.1 vCPU-minutes."]}}